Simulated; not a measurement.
{"formula": "BiMgO3", "space_group": "R3", "property": "Seebeck coefficient against doping and temperature", "of": {"carriers": "electrons"}, "method": {"name": "Boltzmann equation at a constant relaxation time, on HSE06's bands with spin–orbit coupling, as our own script fitted them to its levels and r²SCAN's", "program": "The DFT code and BoltzTraP2 26.3.1", "known_error": "In our only tests with gaps over 1 eV in r²SCAN, on three oxides and TiCoSb, whose gaps reach 2.2 eV, it fell short of all 14 measured coefficients, typically by a third."}, "notes": ["BoltzTraP2 interpolated the bands from 196 k-points that symmetry leaves distinct, and misses further points near the edges by about 1 meV.", "Each mass is that of one parabolic band with as many electrons and the same conductivity or Seebeck coefficient.", "The values without an axis are for grains of all orientations side by side.", "While one sign of carrier conducts, the coefficient depends on how the relaxation time changes with energy, and not on its length. The second set of values has scattering in proportion to the density of states, which in doped crystals missed measurements by more, nearly always falling short, and sometimes had the wrong sign.", "The highest power factor is sought among the dopings of 10¹⁷ to 10²¹ per cm³ that give the coefficient the carriers' own sign, and leave the Fermi level within 0.5 eV of the gap.", "Doping only moves the Fermi level in the static crystal's bands, which is crude at 10²¹ per cm³. Phonon drag and polarons are left out, and whether the crystal can be so doped or so heated isn't calculated.", "The remaining notes are on the crystal's structure and ground state.", "The gap in r²SCAN is typically 20 to 30% too narrow, by our tests."], "structure": {"cell": {"a": 5.542, "c": 14.216}, "sites": [["Bi", "3a", 0, 0, 0], ["Bi", "3a", 0, 0, 0.2738], ["Mg", "3a", 0, 0, 0.4829], ["Mg", "3a", 0, 0, 0.7745], ["O", "9b", 0.017, 0.313, 0.8731], ["O", "9b", 0.0289, 0.6151, 0.0435]], "relaxed_in": "r²SCAN", "starting_structure": "a calculated one from the Alexandria database"}, "values": {"net_doping_per_cm3": [1e+18, 1e+19, 1e+20, 1e+21], "seebeck_coefficient_microvolt_per_K": {"300 K": [-506, -310, -134, -37], "600 K": [-600, -402, -213, -73], "900 K": [-657, -459, -265, -103]}, "seebeck_coefficient_with_scattering_by_density_of_states_microvolt_per_K": {"300 K": [-453, -259, -92, -10], "600 K": [-542, -345, -158, -24], "900 K": [-593, -396, -203, -42]}, "seebeck_coefficient_by_axis_microvolt_per_K": {"a": {"300 K": [-504, -308, -131, -35], "600 K": [-596, -398, -209, -67], "900 K": [-650, -453, -259, -95]}, "c": {"300 K": [-509, -313, -137, -40], "600 K": [-605, -407, -218, -78], "900 K": [-663, -466, -272, -110]}}, "conductivity_over_relaxation_time_1e18_per_ohm_m_s": {"300 K": [0.025, 0.25, 2.4, 18], "600 K": [0.023, 0.23, 2.2, 18], "900 K": [0.021, 0.2, 2.0, 16]}, "conductivity_over_relaxation_time_by_axis_1e18_per_ohm_m_s": {"a": {"300 K": [0.02, 0.2, 1.9, 14], "600 K": [0.018, 0.18, 1.7, 13], "900 K": [0.016, 0.16, 1.5, 12]}, "c": {"300 K": [0.034, 0.34, 3.3, 28], "600 K": [0.032, 0.32, 3.1, 26], "900 K": [0.03, 0.3, 2.9, 25]}}, "fermi_level_above_the_conduction_band_bottom_eV": {"300 K": [-0.09, -0.03, 0.06, 0.27], "600 K": [-0.23, -0.11, 0.02, 0.26], "900 K": [-0.4, -0.22, -0.03, 0.24]}, "conductivity_mass_in_electron_masses": {"300 K": [1.1, 1.1, 1.2, 1.5], "600 K": [1.2, 1.2, 1.3, 1.6], "900 K": [1.4, 1.4, 1.4, 1.8]}, "seebeck_mass_in_electron_masses": {"300 K": [1.1, 1.1, 1.1, 1.2], "600 K": [1.1, 1.1, 1.2, 1.2], "900 K": [1.2, 1.2, 1.2, 1.2]}, "highest_power_factor_over_relaxation_time_1e10_W_per_m_K2_s": {"300 K": 4.3, "600 K": 11, "900 K": 19}, "doping_at_that_power_factor_per_cm3": {"300 K": 1e+20, "600 K": 3e+20, "900 K": 5e+20}, "seebeck_coefficient_at_that_power_factor_microvolt_per_K": {"300 K": -134, "600 K": -140, "900 K": -150}, "gap_of_these_bands_eV": 1.97}, "ground_state": {"method": "r²SCAN", "program": "dft", "energy_above_hull_meV_per_atom": 76, "magnetic_order": "none"}, "notes_on_the_results": {"notes": ["The bands are r²SCAN's, corrected by a fit to HSE06's own levels at 54 k-points. Near the edges the fit misses a point that is left out of it by about 1 meV, on average.", "The bands have a gap of 1.97 eV, against a gap of 1.25 eV in r²SCAN with spin–orbit coupling.", "Within 0.3 eV of their bottom, the conduction bands have minima at Γ (one valley)."]}, "run_times": {"this_property": ["r²SCAN+SOC single point with band energies, 3 runs (10 atoms, 4×4×4 k-mesh): from 13 s (bands at 60 k-points) to 17 s (bands at 88 k-points) on 16 vCPUs (AMD EPYC), summing to 46 s.", "r²SCAN+SOC single point with band energies (10 atoms, 4×4×4 k-mesh, bands at 6 k-points): 11 s on 4 vCPUs (AMD EPYC).", "Gaussian-process model of a hybrid's correction to the bands, 3 runs: 1 s each on 4 vCPUs (AMD EPYC), summing to 3 s.", "HSE06+SOC single point with band energies, 2 runs (10 atoms, 3×3×3 k-mesh, light settings): 93 s (bands at 28 k-points) and 95 s (bands at 20 k-points) on 16 vCPUs (AMD EPYC).", "BoltzTraP2, band interpolation and Boltzmann transport (10 atoms, 4 bands, 196 irreducible k-points): 6 s on 4 vCPUs (AMD EPYC).", "BoltzTraP2, band interpolation and search for valleys (10 atoms, 4 bands, 196 irreducible k-points): 3 s on 4 vCPUs (AMD EPYC).", "Together these used 64 vCPU-minutes."]}}